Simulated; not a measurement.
{"formula": "Zr2CuAs4", "space_group": "P-4m2", "property": "relaxed structure and formation energy", "method": {"name": "r²SCAN", "program": "dft", "known_error": "On compounds other than oxides and halides in our tests, it missed measured formation enthalpies by 0.06 eV per atom and volumes by 1.6% on average. Its competing phases and elements may have used any of our builds. Put on one zero, their energies agreed within 0.13 meV per atom in nine of ten, but about one magnetic run in fifty ended in another state."}, "notes": ["A learned potential took the relaxation's first steps, and DFT finished it. No distortion of lower symmetry was looked for, except any that an order of spins or orbitals brings, so the crystal may be unstable against one.", "The hull is built from a list of measured and predicted phases of these elements, in the same method. Most of those were relaxed by a learned potential and then loosely by DFT, which in a few left the potential's cell as it was.", "In our tests the cohesive energies of 22 transition metals missed by 0.4 eV per atom on average, and a compound carries its elements' errors in proportion.", "The states at the Fermi level are averaged over about 0.1 eV.", "A label such as As1 counts that element's sites, in the structure's order.", "The formation energy is relative to ω-Zr (lower in r²SCAN than its usual form), fcc Cu and black As (not its usual form).", "Our list of phases has no other structure of this formula, so none was compared."], "values": {"formation_energy_eV_per_atom": -0.799, "energy_above_hull_meV_per_atom": 23, "cohesive_energy_eV_per_atom": 4.62, "band_gap_eV": 0.0, "states_at_fermi_level_per_eV_per_atom": 0.2, "unenhanced_sommerfeld_coefficient_mJ_per_K2_per_mol_of_atoms": 0.47, "density_g_per_cm3": 6.98, "volume_Å3_per_atom": 18.55, "magnetic_order": "none", "dimensions_of_bonding": 3, "is_polar": false, "nearest_neighbours_Å": {"Cu–As": 2.39, "As–As": 2.66, "Zr–As": 2.83}, "neighbours": {"Zr": "8 As (4 at 2.83 and 4 at 2.85 Å) and 2 Cu at 3.09 Å", "Cu": "4 As at 2.39 Å and 4 Zr at 3.09 Å [CuAs₄ tetrahedron, angles 103 to 113°]", "As1": "4 As at 2.66 Å and 4 Zr at 2.85 Å", "As2": "4 As at 2.66 Å and 4 Zr at 2.85 Å", "As3": "2 Cu at 2.39 Å (103° apart) and 4 Zr at 2.83 Å"}, "shortest_distances_of_other_pairs_Å": {"Zr–Zr": 3.76, "Cu–Cu": 3.76}, "lowest_mixture_of_other_formulas": [{"formula": "ZrAs2", "space_group": "Pnma", "share_of_atoms": 0.643, "formation_energy_eV_per_atom": -0.959, "structure_is_from": "the Materials Project"}, {"formula": "ZrCu2As2", "space_group": "P-3m1", "share_of_atoms": 0.357, "formation_energy_eV_per_atom": -0.577, "structure_is_by_analogy": true}], "energy_above_that_mixture_meV_per_atom": 23}, "structure": {"cell": {"a": 3.758, "c": 9.193}, "sites": [["Zr", "2g", 0, 0.5, 0.2673], ["Cu", "1a", 0, 0, 0], ["As", "1c", 0.5, 0.5, 0.5], ["As", "1d", 0, 0, 0.5], ["As", "2g", 0, 0.5, 0.8388]], "relaxed_in": "r²SCAN", "before_relaxation": {"source": "a calculated one from the Alexandria database", "space_group": "P-4m2", "cell": {"a": 3.788, "c": 9.22}, "sites": [["Zr", "2g", 0, 0.5, 0.2668], ["Cu", "1a", 0, 0, 0], ["As", "1c", 0.5, 0.5, 0.5], ["As", "1d", 0, 0, 0.5], ["As", "2g", 0, 0.5, 0.8375]]}}, "notes_on_the_results": {"notes": ["Through its 8 As, Zr shares faces with 4 Zr, edges with 4 Zr and 2 Cu, and corners with 4 Zr and 4 Cu. Through its 4 As, Cu shares edges with 4 Zr, and corners with 8 Zr and 4 Cu (Cu–As–Cu 103°).", "No lower state came from starting with parallel spins."]}, "run_times": {"relaxation_and_ground_state": ["The learned potential PET-MAD, first guess at the structure, which DFT may not use (7 atoms): 14 s on 4 vCPUs (AMD EPYC).", "r²SCAN single point, 5 runs (7 atoms): from 8 s (256 k-points, light settings) to 20 s (726 k-points) on 4 vCPUs (AMD EPYC), summing to 69 s.", "r²SCAN relaxation (7 atoms, 294 k-points, 5 steps): 15 s on 4 vCPUs (AMD EPYC).", "r²SCAN single point with band energies (7 atoms, 384 k-points, bands at 164 k-points): 29 s on 4 vCPUs (AMD EPYC).", "Together these used 8.5 vCPU-minutes."]}}